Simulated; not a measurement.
{"formula": "Hf2VAl3", "space_group": "R-3m", "property": "magnetic ground state among collinear orders", "method": {"name": "r²SCAN", "program": "dft", "known_error": "On metals of V to Ni other than oxides and halides in our tests, it told rightly whether a magnet has a net moment or is an antiferromagnet in 82 of 96, made strong magnets' net moments 14% too large on average, and gave moments to 13 of 22 that have no magnetic order. Its competing phases and elements may have used any of our builds. Put on one zero, their energies agreed within 0.13 meV per atom in nine of ten, but about one magnetic run in fifty ended in another state."}, "notes": ["The moments are spins alone, and a site's is that within a sphere whose radius is about 0.4 of its atom's shortest bond.", "The values with spin–orbit coupling rest on a further run, with no atom moved and the spins started along c. All the others leave it out.", "Plain r²SCAN's moments in the antiferromagnetic metals that we tested were about right where the measured ones are large, but 1 to 2 μB too high where those are about 2 μB or less. Plain r²SCAN also gives moments, small or large, to many metals that have no magnetic order."], "caution": "Some of these results are doubtful; see the notes after them.", "structure": {"cell": {"a": 5.273, "c": 12.962}, "sites": [["Hf", "6c", 0, 0, 0.3723], ["V", "3a", 0, 0, 0], ["Al", "9d", 0.5, 0, 0.5]], "relaxed_in": "r²SCAN", "starting_structure": "a calculated one, made by putting other elements into a structure from the Materials Project or the Crystallography Open Database and relaxing it with the learned potential PET-OMat"}, "values": {"magnetic_order": "antiferromagnetic", "kind_of_order_is_decided_in_this_method": true, "net_moment_μB_per_formula_unit": 0.0, "site_moments_μB": {"Hf": [0.31, -0.31], "V": [1.91, -1.91]}, "with_spin_orbit": {"sizes_of_spin_moments_μB": {"Hf": 0.31, "V": 1.91}}, "without_it_on_the_same_k_points": {"sizes_of_spin_moments_μB": {"Hf": 0.31, "V": 1.91}}, "list_of_orders": [{"order": "the ground state's order (spins opposed in half of the V–V pairs at 5.26 Å)", "energy_meV_per_magnetic_atom": -281}, {"order": "spins opposed in 2/3 of the V–V pairs at 5.26 Å (1.3 μB on V)", "energy_meV_per_magnetic_atom": -33}, {"order": "parallel spins (0.6 μB on V)", "energy_meV_per_magnetic_atom": 0}, {"order": "no moments", "energy_meV_per_magnetic_atom": 1.0}]}, "ground_state": {"method": "r²SCAN", "program": "dft", "energy_above_hull_meV_per_atom": 0}, "notes_on_the_results": {"notes": ["By their coarse meshes of k-points, the list's energies can be several meV off.", "Spins are opposed in half of the V–V pairs at 5.28 Å and in all at 7.47 Å. The spins form alternating (001) layers, 4.3 Å apart.", "This is the lowest state found from six collinear starts. The list's distances and energies, per V, are from rougher runs with fewer k-points, on the structure relaxed from parallel spins. With the two compared states relaxed and with the full k-points, this state lies 292 meV per V below parallel spins. The list leaves out further states, from −31 up."]}}